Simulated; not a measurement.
{"material": "amorphous Al₀.₆Si₀.₄O₁.₇ on monolayer MoS₂", "family": "amorphous insulators on monolayer channels", "design": {"channel": "MoS2", "host": "Al", "guest": "Si", "share": 0.4, "nitrogen": 0}, "what": "one periodic stack of amorphous Al₀.₆Si₀.₄O₁.₇ and monolayer MoS₂, with two interfaces", "formula": "Al30Mo12H8O89S24Si20", "method": "A stack is periodic, with one perfect trigonal prismatic sheet of 12 formula units between the two faces of a film of the insulator. The film was melted and quenched alone by the learned potential PET-MAD, with every mass set to 25 u, and four hydrogens on each face, which extra anions balance (two H₂O in an oxide). Restraints kept it within 21 Å, the anions apart, and each hydrogen on an anion near its face. That potential, with D3's dispersion, laid the sheet on the film and set the stack's height. Then r²SCAN+rVV10 relaxed its atoms for up to about eight steps at Γ, and r²SCAN at one other k-point lined up the sheet and the film's middle by the potentials at their atoms. The insulator's edges are medians over 6 cells of the glass alone, which PET-MAD quenched and r²SCAN relaxed. They are from PBE0 with 1/ε∞ of exact exchange, in one snapshot of PET-MAD's zero-point and 300 K vibrations. The sheet is cut from the 2H crystal, as r²SCAN+rVV10 relaxes that. Its edges are the free sheet's in HSE06, each moved as spin–orbit coupling moves r²SCAN's. The code is our DFT code, but for the crystal, the spin–orbit shifts and the glass's ε∞, which are VASP's.", "check_against_measurements": {"summary": "This method failed its check, against 20 barriers for holes by photoemission on MoS₂ and WS₂ of one or more layers. A change of insulator was 1.31 eV off (root mean square), where 0.5 was allowed and predicting no change gives 1.28. The values were 1.0 eV off, and the worst, one each of TiO₂ and ZnO, 2.5 eV. Three changes of channel on silica were 0.95 eV off, against 0.57. Six conduction edges by internal photoemission were from 0.4 eV too low to 1.4 eV too high. These figures are from before hydrogen was tethered to the anions in the melt. The channel's gap, which the barrier for electrons subtracts, is unchecked, as are the density, the permittivity and the bonds.", "properties": {}}, "caveats": ["The barriers rest on the dipoles of the film's faces, which the potential and the assumed amount of hydrogen set, and the standard errors leave that out. The potential feels no long-range field, and nothing keeps a film unpolarised. So a stack's barriers are for the film's middle, between faces whose own can differ by 2 eV. An insulator that is grown on a sheet may meet it quite differently, and its screening of the sheet's gap isn't included.", "A stack has a gap if r²SCAN gives it over 0.3 eV at its one k-point. The others are averaged in, and the mean is unsound if they are the majority.", "By our own rule, a cell is partly crystallised if its cations' strongest Bragg peak is over half a perfect crystal's. Glassy ones have 0.15 to 0.4 of it, and some lie between.", "The hybrid's gaps of these glasses can miss those of real films by about 2 eV either way. Silica's is 9.9 eV against a measured 8.9 (Afanas'ev and Stesmans, 2000).", "The quick quench leaves defects in some films, such as molecules of water, or silicon with under four anions."], "against_photoemission": "This very pair wasn't compared. In the check's Al₂O₃ on monolayer MoS₂, the insulator's conduction edge over the channel's valence edge is 0.31 eV above one group's measured value, and the barrier for holes is 0.61 eV below one group's measured value. In the check's Al₂O₃ on multilayer MoS₂, the barrier for holes is within 0.1 eV of the median of 2 series of measurements (whose values span 0.0 eV). In the check's Al₀.₇₁Hf₀.₂₉O₁.₆₅ on multilayer MoS₂, the barrier for holes is 0.25 eV below one group's measured value. This design may miss by another amount.", "this_stack": {"electron_barrier_ev": 2.384, "hole_barrier_ev": 3.668, "r2scan_gap_at_one_k_point_ev": 2.086}, "mean_of_all_stacks": {"electron_barrier_ev": 2.426, "hole_barrier_ev": 3.625, "percent_with_a_gap": 100.0}, "partly_crystallised": false, "strongest_bragg_peak_of_the_cations": 0.205, "closest_pair_across_without_hydrogen": {"atoms": "S–O", "angstrom": 2.94}, "hydrogens_on_no_anion": 0, "oxygens_with_two_or_more_hydrogens": 0, "silicons_with_under_four_anions": 0, "quench_ps": 13.8, "structure_from_learned_potential": {"lattice_angstrom": [[11.0, 0.0, 0.0], [-5.5, 9.526, 0.0], [0.0, 0.0, 26.561]], "sites_fractional": [["Mo", 0.1867, 0.646, 0.0593], ["S", 0.8548, 0.3138, 0.0008], ["S", 0.8561, 0.3143, 0.1182], ["Mo", 0.3541, 0.9778, 0.0602], ["S", 0.0204, 0.646, 0.0007], ["S", 0.0209, 0.6471, 0.1179], ["Mo", 0.1867, 0.1453, 0.0597], ["S", 0.8542, 0.8115, 0.0002], ["S", 0.8547, 0.8135, 0.1176], ["Mo", 0.3534, 0.4803, 0.0602], ["S", 0.022, 0.147, 0.0006], ["S", 0.0192, 0.1458, 0.1174], ["Mo", 0.5209, 0.8128, 0.0598], ["S", 0.1883, 0.4803, 0.0009], ["S", 0.1861, 0.4799, 0.118], ["Mo", 0.5224, 0.3132, 0.0602], ["S", 0.1888, 0.9797, 0.0011], ["S", 0.1863, 0.9783, 0.1183], ["Mo", 0.6884, 0.6461, 0.0595], ["S", 0.3547, 0.3141, 0.0025], ["S", 0.3541, 0.3127, 0.1185], ["Mo", 0.8552, 0.9787, 0.0585], ["S", 0.5208, 0.6459, 0.0013], ["S", 0.5211, 0.6465, 0.1181], ["Mo", 0.6907, 0.1462, 0.0598], ["S", 0.3547, 0.8128, 0.0015], ["S", 0.3527, 0.8112, 0.1182], ["Mo", 0.855, 0.4799, 0.0596], ["S", 0.5229, 0.1451, 0.0025], ["S", 0.5235, 0.1458, 0.1179], ["Mo", 0.0203, 0.8123, 0.0592], ["S", 0.6875, 0.4786, 0.0013], ["S", 0.6889, 0.4803, 0.1185], ["Mo", 0.0211, 0.3136, 0.0591], ["S", 0.6876, 0.979, 0.0006], ["S", 0.6912, 0.9793, 0.1173], ["O", 0.2959, 0.003, 0.4604], ["O", 0.357, 0.0531, 0.7466], ["O", 0.9959, 0.4415, 0.6105], ["O", 0.7781, 0.0004, 0.4153], ["Al", 0.4322, 0.8305, 0.6588], ["Si", 0.7201, 0.1064, 0.4054], ["Al", 0.4766, 0.5709, 0.2449], ["O", 0.5234, 0.8803, 0.5969], ["Si", 0.6599, 0.8715, 0.6236], ["O", 0.8392, 0.2818, 0.698], ["O", 0.5184, 0.0385, 0.304], ["Al", 0.1778, 0.818, 0.6182], ["Al", 0.5279, 0.2577, 0.6037], ["O", 0.7667, 0.2174, 0.453], ["O", 0.8015, 0.7666, 0.6971], ["O", 0.0491, 0.7222, 0.4677], ["Al", 0.0941, 0.9949, 0.6435], ["O", 0.067, 0.1678, 0.3229], ["O", 0.5045, 0.287, 0.8021], ["Si", 0.4582, 0.9236, 0.3457], ["O", 0.4621, 0.2365, 0.6734], ["Al", 0.5098, 0.4078, 0.3135], ["O", 0.9599, 0.6345, 0.8349], ["Si", 0.2249, 0.2858, 0.6114], ["O", 0.511, 0.0169, 0.6798], ["O", 0.2854, 0.7329, 0.4493], ["O", 0.9926, 0.2878, 0.5313], ["Si", 0.9408, 0.6276, 0.3011], ["O", 0.5021, 0.5673, 0.3189], ["O", 0.4951, 0.9514, 0.5016], ["Al", 0.9096, 0.6843, 0.4202], ["O", 0.4505, 0.7297, 0.8849], ["O", 0.6034, 0.7258, 0.4052], ["O", 0.7688, 0.2041, 0.3574], ["Si", 0.7939, 0.6, 0.8421], ["O", 0.8923, 0.9298, 0.7839], ["O", 0.7133, 0.7889, 0.5894], ["O", 0.9969, 0.4083, 0.8837], ["O", 0.9534, 0.4478, 0.7787], ["Al", 0.8588, 0.4248, 0.648], ["Al", 0.1213, 0.2006, 0.7264], ["Al", 0.3803, 0.0437, 0.8791], ["O", 0.57, 0.1313, 0.8646], ["O", 0.6086, 0.7447, 0.7779], ["O", 0.3264, 0.5637, 0.2264], ["O", 0.1403, 0.9953, 0.319], ["O", 0.7854, 0.5101, 0.4233], ["Si", 0.082, 0.4299, 0.5633], ["O", 0.0133, 0.8143, 0.6325], ["Al", 0.4529, 0.3946, 0.5327], ["Si", 0.6767, 0.7075, 0.5329], ["O", 0.021, 0.2558, 0.7543], ["O", 0.5202, 0.5743, 0.5317], ["O", 0.8365, 0.4105, 0.5144], ["Si", 0.1917, 0.151, 0.3474], ["O", 0.8724, 0.8189, 0.4243], ["Si", 0.7454, 0.8455, 0.4347], ["O", 0.105, 0.1246, 0.6055], ["O", 0.815, 0.6508, 0.2782], ["O", 0.595, 0.3712, 0.5505], ["Al", 0.0468, 0.5354, 0.8388], ["O", 0.3535, 0.2759, 0.4866], ["O", 0.7557, 0.1652, 0.785], ["Si", 0.3948, 0.0701, 0.6887], ["O", 0.7548, 0.5719, 0.7821], ["Al", 0.616, 0.6857, 0.7202], ["O", 0.7077, 0.951, 0.8568], ["O", 0.3011, 0.8793, 0.3623], ["Al", 0.7441, 0.3109, 0.3142], ["O", 0.4606, 0.0841, 0.5824], ["O", 0.1673, 0.1482, 0.2277], ["O", 0.0914, 0.7372, 0.2759], ["Al", 0.3913, 0.913, 0.4497], ["O", 0.5303, 0.5163, 0.6999], ["O", 0.2227, 0.6505, 0.8285], ["Si", 0.5394, 0.0113, 0.5559], ["O", 0.9895, 0.7113, 0.3587], ["O", 0.6199, 0.3544, 0.3309], ["Al", 0.772, 0.5044, 0.547], ["O", 0.4766, 0.7892, 0.334], ["Al", 0.0376, 0.0466, 0.2752], ["Si", 0.358, 0.7845, 0.8515], ["O", 0.5562, 0.7736, 0.6717], ["Al", 0.35, 0.2271, 0.2454], ["O", 0.5327, 0.9482, 0.205], ["Al", 0.7426, 0.8298, 0.821], ["O", 0.4393, 0.2188, 0.9075], ["O", 0.2699, 0.0636, 0.8357], ["Si", 0.8922, 0.2856, 0.7568], ["O", 0.5396, 0.9963, 0.4017], ["O", 0.1892, 0.8446, 0.5559], ["O", 0.2853, 0.2418, 0.7561], ["O", 0.9036, 0.9136, 0.2444], ["O", 0.3774, 0.3097, 0.5929], ["O", 0.7129, 0.4609, 0.8767], ["O", 0.0416, 0.0211, 0.7044], ["O", 0.016, 0.7843, 0.7443], ["O", 0.8981, 0.4681, 0.3025], ["O", 0.2557, 0.992, 0.6532], ["O", 0.4102, 0.1241, 0.2246], ["O", 0.2581, 0.7479, 0.6533], ["O", 0.2159, 0.1559, 0.406], ["O", 0.2114, 0.4106, 0.5863], ["O", 0.4616, 0.8989, 0.8101], ["O", 0.76, 0.0221, 0.648], ["O", 0.3205, 0.8717, 0.8929], ["O", 0.892, 0.5522, 0.6959], ["Al", 0.9195, 0.5991, 0.7613], ["O", 0.6898, 0.2753, 0.6301], ["Si", 0.7739, 0.7709, 0.2655], ["O", 0.1445, 0.5693, 0.5272], ["O", 0.2384, 0.3046, 0.6744], ["Al", 0.8646, 0.6698, 0.6585], ["O", 0.032, 0.4908, 0.4359], ["Al", 0.4064, 0.3492, 0.704], ["Al", 0.5834, 0.2993, 0.8606], ["Si", 0.5772, 0.7242, 0.3459], ["Al", 0.5336, 0.0797, 0.2405], ["O", 0.7282, 0.8141, 0.3186], ["O", 0.1061, 0.0258, 0.4955], ["Al", 0.8519, 0.4119, 0.4461], ["Si", 0.9374, 0.8711, 0.7379], ["Al", 0.7043, 0.1423, 0.662], ["Al", 0.1518, 0.8423, 0.3296], ["Al", 0.6281, 0.0409, 0.8244], ["Al", 0.1358, 0.8845, 0.5021], ["O", 0.6398, 0.7089, 0.2289], ["Si", 0.246, 0.1262, 0.4637], ["O", 0.7724, 0.7251, 0.8627], ["Al", 0.823, 0.2407, 0.5194], ["O", 0.7069, 0.2335, 0.2505], ["O", 0.3367, 0.252, 0.3158], ["O", 0.791, 0.6597, 0.5233], ["O", 0.812, 0.5434, 0.6109], ["Si", 0.1339, 0.6226, 0.4704], ["O", 0.7006, 0.8298, 0.4936], ["O", 0.4712, 0.4084, 0.2455], ["O", 0.7066, 0.1112, 0.5578], ["Si", 0.3521, 0.1583, 0.789], ["H", 0.1486, 0.1014, 0.1953], ["H", 0.7649, 0.295, 0.2242], ["H", 0.3091, 0.6409, 0.2268], ["H", 0.5849, 0.9037, 0.2149], ["H", 0.6378, 0.8892, 0.8816], ["H", 0.4577, 0.6555, 0.8685], ["H", 0.374, 0.2509, 0.9137], ["H", 0.0634, 0.4081, 0.9069]]}, "structure_after_r2scan": {"lattice_angstrom": [[11.0, 0.0, 0.0], [-5.5, 9.526, 0.0], [0.0, 0.0, 26.561]], "sites_fractional": [["Mo", 0.1739, 0.6002, 0.0618], ["S", 0.8413, 0.2672, 0.0025], ["S", 0.8406, 0.2667, 0.1203], ["Mo", 0.3411, 0.933, 0.062], ["S", 0.0075, 0.6003, 0.0027], ["S", 0.007, 0.6002, 0.1205], ["Mo", 0.1738, 0.0994, 0.0623], ["S", 0.8406, 0.7653, 0.0025], ["S", 0.841, 0.7662, 0.1204], ["Mo", 0.3399, 0.4346, 0.0623], ["S", 0.0082, 0.0999, 0.0029], ["S", 0.0059, 0.0994, 0.1202], ["Mo", 0.5072, 0.7666, 0.062], ["S", 0.1742, 0.4341, 0.0028], ["S", 0.1726, 0.4333, 0.1209], ["Mo", 0.5084, 0.267, 0.0618], ["S", 0.1752, 0.9344, 0.003], ["S", 0.174, 0.9324, 0.121], ["Mo", 0.6742, 0.5996, 0.0618], ["S", 0.3393, 0.2679, 0.0047], ["S", 0.3419, 0.2679, 0.1209], ["Mo", 0.8407, 0.9319, 0.0612], ["S", 0.507, 0.5999, 0.0031], ["S", 0.5075, 0.6, 0.1206], ["Mo", 0.675, 0.0995, 0.0612], ["S", 0.3408, 0.7665, 0.0032], ["S", 0.3403, 0.7664, 0.1208], ["Mo", 0.8407, 0.4335, 0.0615], ["S", 0.5076, 0.0992, 0.0031], ["S", 0.5099, 0.1008, 0.1196], ["Mo", 0.0076, 0.7668, 0.0616], ["S", 0.6739, 0.4331, 0.0028], ["S", 0.6747, 0.4333, 0.1208], ["Mo", 0.0077, 0.2672, 0.0615], ["S", 0.6735, 0.9319, 0.0024], ["S", 0.6758, 0.9334, 0.1198], ["O", 0.2998, 0.0139, 0.46], ["O", 0.3592, 0.0624, 0.7465], ["O", 0.9964, 0.4509, 0.6101], ["O", 0.7793, 0.0115, 0.4143], ["Al", 0.4345, 0.8413, 0.6582], ["Si", 0.7218, 0.1182, 0.405], ["Al", 0.4795, 0.5863, 0.2421], ["O", 0.5269, 0.8934, 0.5966], ["Si", 0.6634, 0.8842, 0.623], ["O", 0.8442, 0.2937, 0.6973], ["O", 0.5127, 0.0551, 0.305], ["Al", 0.1806, 0.83, 0.6171], ["Al", 0.53, 0.2687, 0.6037], ["O", 0.7699, 0.2288, 0.4528], ["O", 0.8047, 0.7778, 0.6968], ["O", 0.0516, 0.7337, 0.4665], ["Al", 0.0969, 0.0063, 0.6432], ["O", 0.0681, 0.1735, 0.3237], ["O", 0.5083, 0.296, 0.8027], ["Si", 0.4604, 0.937, 0.3454], ["O", 0.4636, 0.2474, 0.6734], ["Al", 0.5107, 0.4209, 0.3104], ["O", 0.9638, 0.6447, 0.8345], ["Si", 0.2271, 0.2967, 0.6117], ["O", 0.513, 0.0273, 0.6795], ["O", 0.2885, 0.743, 0.4503], ["O", 0.9959, 0.2999, 0.5306], ["Si", 0.9453, 0.639, 0.2993], ["O", 0.5053, 0.5814, 0.3167], ["O", 0.4985, 0.9628, 0.5013], ["Al", 0.9127, 0.696, 0.4184], ["O", 0.4553, 0.7332, 0.8827], ["O", 0.6063, 0.7373, 0.4036], ["O", 0.7676, 0.2159, 0.357], ["Si", 0.7979, 0.6098, 0.842], ["O", 0.8967, 0.9404, 0.7839], ["O", 0.7163, 0.8019, 0.5886], ["O", 0.9983, 0.4121, 0.8803], ["O", 0.9571, 0.4587, 0.778], ["Al", 0.8604, 0.4352, 0.6482], ["Al", 0.1251, 0.2101, 0.7271], ["Al", 0.3877, 0.0511, 0.8796], ["O", 0.5769, 0.1409, 0.8637], ["O", 0.6136, 0.7575, 0.7776], ["O", 0.3295, 0.5835, 0.2267], ["O", 0.15, 0.0079, 0.3165], ["O", 0.7893, 0.5216, 0.4219], ["Si", 0.0839, 0.4407, 0.5633], ["O", 0.0164, 0.8257, 0.6322], ["Al", 0.4553, 0.4059, 0.5328], ["Si", 0.6793, 0.7194, 0.5324], ["O", 0.0257, 0.2673, 0.7542], ["O", 0.5228, 0.586, 0.532], ["O", 0.8375, 0.4216, 0.5139], ["Si", 0.1984, 0.1625, 0.3457], ["O", 0.8747, 0.8301, 0.4234], ["Si", 0.7473, 0.8564, 0.4336], ["O", 0.1067, 0.1358, 0.6053], ["O", 0.8214, 0.6636, 0.2757], ["O", 0.5973, 0.383, 0.5509], ["Al", 0.0511, 0.5459, 0.8382], ["O", 0.3577, 0.2868, 0.4865], ["O", 0.7583, 0.1739, 0.7831], ["Si", 0.3971, 0.081, 0.6885], ["O", 0.7586, 0.5815, 0.782], ["Al", 0.6187, 0.698, 0.7197], ["O", 0.7178, 0.9661, 0.8563], ["O", 0.3019, 0.8842, 0.363], ["Al", 0.745, 0.3235, 0.3132], ["O", 0.4627, 0.0953, 0.5821], ["O", 0.1684, 0.1674, 0.2274], ["O", 0.0973, 0.7468, 0.2748], ["Al", 0.394, 0.923, 0.4495], ["O", 0.5302, 0.5278, 0.7001], ["O", 0.2265, 0.6617, 0.8276], ["Si", 0.5426, 0.0238, 0.5555], ["O", 0.9926, 0.7239, 0.357], ["O", 0.6228, 0.3704, 0.3284], ["Al", 0.7741, 0.516, 0.547], ["O", 0.4879, 0.8092, 0.3322], ["Al", 0.0421, 0.058, 0.2743], ["Si", 0.3645, 0.7925, 0.851], ["O", 0.5598, 0.7859, 0.6711], ["Al", 0.352, 0.2412, 0.2411], ["O", 0.5252, 0.948, 0.2092], ["Al", 0.7466, 0.8402, 0.821], ["O", 0.4479, 0.2253, 0.9083], ["O", 0.2759, 0.0702, 0.8364], ["Si", 0.8963, 0.2966, 0.7562], ["O", 0.5414, 0.0081, 0.4017], ["O", 0.1902, 0.858, 0.5549], ["O", 0.2883, 0.2502, 0.7568], ["O", 0.9082, 0.9267, 0.243], ["O", 0.3792, 0.3203, 0.5929], ["O", 0.7174, 0.471, 0.8765], ["O", 0.0452, 0.0314, 0.7043], ["O", 0.0195, 0.7949, 0.744], ["O", 0.9014, 0.479, 0.3017], ["O", 0.2584, 0.0033, 0.6528], ["O", 0.4136, 0.137, 0.2228], ["O", 0.2607, 0.7584, 0.6515], ["O", 0.2278, 0.1682, 0.4039], ["O", 0.2132, 0.4216, 0.5868], ["O", 0.467, 0.9084, 0.8096], ["O", 0.7636, 0.0344, 0.6477], ["O", 0.3316, 0.8799, 0.8938], ["O", 0.8949, 0.563, 0.6958], ["Al", 0.9234, 0.6095, 0.7611], ["O", 0.691, 0.2862, 0.6307], ["Si", 0.7791, 0.7833, 0.2638], ["O", 0.1456, 0.5808, 0.5275], ["O", 0.2408, 0.3135, 0.6748], ["Al", 0.8688, 0.6812, 0.6585], ["O", 0.0343, 0.5011, 0.4362], ["Al", 0.409, 0.3595, 0.7047], ["Al", 0.5889, 0.3082, 0.8611], ["Si", 0.5825, 0.7375, 0.344], ["Al", 0.5327, 0.0885, 0.2406], ["O", 0.735, 0.825, 0.3176], ["O", 0.1086, 0.0382, 0.4929], ["Al", 0.8542, 0.4233, 0.4457], ["Si", 0.9408, 0.8815, 0.7378], ["Al", 0.7073, 0.1537, 0.6624], ["Al", 0.1569, 0.8528, 0.328], ["Al", 0.6332, 0.0504, 0.8236], ["Al", 0.1375, 0.8969, 0.5008], ["O", 0.6443, 0.723, 0.2277], ["Si", 0.2514, 0.1383, 0.4623], ["O", 0.7762, 0.7351, 0.8623], ["Al", 0.8261, 0.2527, 0.5191], ["O", 0.708, 0.2397, 0.2506], ["O", 0.3391, 0.2656, 0.3126], ["O", 0.7934, 0.6711, 0.5229], ["O", 0.8145, 0.5547, 0.6109], ["Si", 0.1357, 0.6337, 0.4705], ["O", 0.7026, 0.8404, 0.4925], ["O", 0.4724, 0.4227, 0.2426], ["O", 0.7097, 0.124, 0.5576], ["Si", 0.3561, 0.1667, 0.7898], ["H", 0.1359, 0.1431, 0.1928], ["H", 0.77, 0.2952, 0.2239], ["H", 0.3197, 0.6654, 0.2251], ["H", 0.5878, 0.913, 0.2162], ["H", 0.6593, 0.9137, 0.8849], ["H", 0.466, 0.6634, 0.8646], ["H", 0.3861, 0.2579, 0.9197], ["H", 0.0573, 0.4086, 0.906]]}, "definitions": "The barrier for holes is the channel's valence edge less the insulator's, and that for electrons is the insulator's conduction edge less the channel's. By our own rule, the glass's valence edge passes over one filled level for every 20 anions, which in oxides usually puts it 0.2 to 0.7 eV under the highest, and with nitrogen can put it further. Its conduction edge passes over up to as many empty levels that are spread over fewer than ten atoms.", "run_times": ["r²SCAN and HSE06 on the channel in our DFT code, 2 runs (3 to 12 atoms): 8 to 30 s each on 16 vCPUs (AMD EPYC, Intel Xeon).", "melt, quench and vibrations of the glass with PET-MAD, 6 runs (116 atoms): 2,317 to 2,415 s each on 4 vCPUs (AMD EPYC).", "r²SCAN relaxation of the glass in our DFT code, 6 runs (116 atoms): 118 to 211 s each on 16 vCPUs (AMD EPYC, Intel Xeon).", "levels of the glass in our DFT code, once with HSE06 and twice with dielectric-dependent PBE0, 6 runs (116 atoms): 167 to 314 s each on 16 vCPUs (AMD EPYC, Intel Xeon).", "melt and quench of the film with PET-MAD, 16 runs (147 atoms): 955 to 2,383 s each on 4 vCPUs (AMD EPYC, Intel Xeon).", "relaxation of the sheet on the film with PET-MAD and D3, 16 runs (183 atoms): 192 to 834 s each on 4 vCPUs (AMD EPYC, Intel Xeon).", "r²SCAN+rVV10 relaxation of the stack in our DFT code, 16 runs (183 atoms): 45 to 253 s each on 16 vCPUs (AMD EPYC, Intel Xeon)."]}